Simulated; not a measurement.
{"formula": "MnF5", "space_group": "Pnma", "property": "effective masses", "method": {"name": "r²SCAN+U+rVV10 without spin–orbit coupling or phonons, as the bare bands' conductivity masses, averaged over each edge's carriers at 300 K", "program": "The DFT code and BoltzTraP2 26.3.1"}, "notes": ["A carrier's mass is the harmonic mean over directions.", "The distance to the next band is the least at one k-point, among the states within 0.1 eV of the edge.", "A density-of-states mass is that of one band with both spins which would hold as many carriers.", "The moments are held in their order, which a real crystal may have lost at 300 K. Another order, even of nearly the same energy, can halve or double a heavy mass.", "Values are capped at 50 mₑ. A heavier mass is only rough, and the interpolation's noise can make it far too light.", "These masses can depend strongly on the U, and with the same U two codes differed by a quarter in one of our tests. Real carriers in such a crystal may hop as small polarons, which are left out.", "The remaining notes are on the crystal's structure and ground state.", "In our tests on five chlorides and bromides, the gap in r²SCAN with a U was up to 1.5 eV too narrow. We have tested no fluoride, whose gap may be several eV too narrow.", "r²SCAN+U+rVV10 can choose the wrong magnetic order, or give one to a crystal that really has none."], "caution": "Some of these results are doubtful; see the notes after them.", "structure": {"cell": {"a": 5.25, "b": 7.877, "c": 7.502}, "sites": [["Mn", "4c", 0.264, 0.25, 0.0783], ["F", "4c", 0.0888, 0.25, 0.3047], ["F", "4c", 0.4257, 0.25, 0.8833], ["F", "4c", 0.4804, 0.25, 0.5305], ["F", "8d", 0.2273, 0.536, 0.6191]], "relaxed_in": "r²SCAN+U+rVV10 (U = 1.7 eV on Mn)", "starting_structure": "a guess, made by putting other elements into another crystal's structure, and relaxing or resizing it with learned potentials"}, "values": {"electron_mass_mₑ": 4.8, "electron_masses_by_direction_mₑ": {"along b": 3.0, "along a": 3.4, "along c": "over 50"}, "electron_density_of_states_mass_mₑ": 4.4, "effective_density_of_conduction_states_at_300_K_per_cm3": 2.3e+20, "conduction_bottom_at": "Γ", "distance_to_the_next_conduction_band_of_its_spin_eV": 0.0, "distance_to_the_conduction_bottom_of_the_other_spin_eV": 2.14, "hole_mass_mₑ": 4.0, "hole_masses_by_direction_mₑ": {"along a": 2.7, "along b": 2.9, "along c": 36}, "hole_density_of_states_mass_mₑ": 3.6, "effective_density_of_valence_states_at_300_K_per_cm3": 1.7e+20, "valence_top_at": "Γ", "distance_to_the_next_valence_band_of_its_spin_eV": 0.0, "distance_to_the_valence_top_of_the_other_spin_eV": 0.42}, "ground_state": {"method": "r²SCAN+U+rVV10", "program": "dft", "energy_above_hull_meV_per_atom": 74, "magnetic_order": "ferromagnetic"}, "notes_on_the_results": {"notes": ["Electrons, whose edge lies at Γ: 3.03 mₑ along b, 3.44 along a and 150 along c, with a harmonic mean of 4.78. Their density-of-states mass, that of one band with both spins which would hold as many carriers as all their valleys do, is 4.36 mₑ. At the edge's own wavevector, the next band of its spin lies 0.04 eV higher. Among the states within 0.1 eV of the edge, that vertical distance falls to zero. The other spin's edge lies about 2.14 eV higher.", "The gap of these bands, 0.44 eV, is well under HSE06's, 2.16, but HSE06 can overstate the gaps of such compounds, so either may be the nearer.", "The real crystal may be a metal, without these band edges.", "The remaining notes are on the crystal's structure and ground state.", "Another structure of this formula, one built by analogy with a form of CrF₅, in space group Pbcm, lies 16 meV per atom below the crystal."], "on_the_method": {"known_error": "We have no test on magnets or on bands as narrow as its electrons' and holes', whose masses depend strongly on the functional and the U, and whose real carriers often hop as small polarons."}}, "run_times": {"this_property": ["r²SCAN+U+rVV10 single point with band energies, 5 runs (24 atoms, 128 k-points, spin-polarised): from 23 s (bands at 45 k-points) to 56 s (bands at 320 k-points) on 16 vCPUs (AMD EPYC), summing to 3.4 min.", "BoltzTraP2, band interpolation and Boltzmann transport (24 atoms, 15 bands, 291 irreducible k-points): 7 s on 4 vCPUs (AMD EPYC).", "Together these used 55 vCPU-minutes."]}}